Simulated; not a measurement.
{"formula": "(ClO2)NbF6", "space_group": "Pmmn", "property": "electric field gradients and quadrupole couplings", "method": {"name": "r²SCAN+rVV10", "program": "dft", "known_error": "In our tests on 74 crystals, 83 quadrupole couplings of various elements lay typically 10% from the measured ones, and within 25% four times in five, though small ones can be far off."}, "notes": ["The gradients are for atoms at rest. Vzz is the tensor's principal value of largest size. A coupling is the size of eQVzz/h, for the isotope's tabulated quadrupole moment Q (Stone, IAEA, INDC(NDS)-0833, 2021). A site's number counts its element's sites in the structure's order.", "The remaining notes are on the crystal's structure and ground state.", "In a wide-gap oxide of Ti, V, Nb, Ta, Mo or W, the gap in r²SCAN+rVV10 is typically 0 to 15% below the measured edge of absorption, by our tests."], "values": {"sites": {"Nb": {"Vzz_1e21_V_per_m2": -3.73, "asymmetry": 0.14, "isotope": "93Nb", "quadrupole_coupling_size_MHz": 28.8, "highest_NQR_line_MHz": 4.8}, "Cl": {"Vzz_1e21_V_per_m2": -20.0, "asymmetry": 0.14, "Vzz_axis": "along c", "isotope": "35Cl", "quadrupole_coupling_size_MHz": 39.6, "highest_NQR_line_MHz": 19.9}, "O": {"Vzz_1e21_V_per_m2": -15.6, "asymmetry": 0.36, "isotope": "17O", "quadrupole_coupling_size_MHz": 9.66, "highest_NQR_line_MHz": 2.83}, "F1": {"Vzz_1e21_V_per_m2": 3.04, "asymmetry": 0.03}, "F2": {"Vzz_1e21_V_per_m2": 3.56, "asymmetry": 0.2}, "F3": {"Vzz_1e21_V_per_m2": 7.84, "asymmetry": 0.1}}}, "structure": {"origin_choice": 2, "cell": {"a": 7.01, "b": 7.129, "c": 5.702}, "sites": [["Nb", "2a", 0.25, 0.25, 0.009], ["Cl", "2b", 0.25, 0.75, 0.372], ["O", "4e", 0.25, 0.5806, 0.5008], ["F", "4e", 0.25, -0.0157, 0.0038], ["F", "4f", 0.055, 0.25, 0.2327], ["F", "4f", 0.0643, 0.25, 0.7535]], "relaxed_in": "r²SCAN+rVV10", "starting_structure": "a calculated one, made by putting other elements into a structure from the Materials Project or the Crystallography Open Database and relaxing it with the learned potential PET-OMat"}, "ground_state": {"method": "r²SCAN+rVV10", "program": "dft", "energy_above_hull_meV_per_atom": 0, "magnetic_order": "none"}, "notes_on_the_results": {"notes": ["By Löwdin's projections, Cl's p orbital along the axis of Vzz holds 1.27 electrons, and the two across it 1.02 each on average. These counts move charge from anions to cations, so they compare only between sites with like neighbours, and to about 0.03 electron. In our tests such counts followed large changes of a gradient, but not always those of about 10%."]}, "run_times": {"this_property": ["r²SCAN+rVV10 single point with electric field gradients (20 atoms, 128 k-points): 11 s on 16 vCPUs (Intel Xeon).", "r²SCAN+rVV10 single point (20 atoms, 128 k-points): 19 s on 16 vCPUs (Intel Xeon).", "Together these used 8.0 vCPU-minutes."]}}